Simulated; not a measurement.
{"step": "CH3CH(CH3)OH* → CH3C(CH3)OH* + H*", "covered_by": "Me-amd*, 5 in the cell, or 3.1 a nm²", "abbreviations": {"Me-amd": "N,N'-dimethylacetamidinate, C4H9N2"}, "face": "Ru(0001)", "about": "Part of a network of reactions for the thermal atomic layer deposition of Ru on itself. The slab was cut from the crystal at rev-vdW-DF2's lattice (a = 2.711, c = 4.276 Å), and is 6.4 Å thick, with its lowest 50% of atoms held. In rev-vdW-DF2's tests of this slab with Cl, CO and an adatom, a finer k-mesh than the energies' moved an energy of adsorption by up to 0.01 eV (0.5%), a wider cell (where the site was the same) by 0.01 eV (0.6%), and more held layers by 0.07 eV (3.3%), where the percentages are of those energies' mean size.", "method": "Plane-wave PAW DFT in our DFT code. rev-vdW-DF2 made the structures and vibrations, from starts that learned potentials proposed, and r²SCAN+rVV10, optB88-vdW and RPBE are single points on those structures. optB88-vdW is close kin to rev-vdW-DF2, so their agreement shows little. RPBE has no dispersion, so it binds large fragments too weakly, to the slab and to each other. A star marks what is adsorbed. Energies are electronic, with no zero-point energy unless they say so. PET-MAD ran with D3 dispersion. The slab is Ru100, with its lowest 50 atoms held, in a cell of 1.59 nm² by 25 Å, with a dipole correction. Its k-mesh is 2×2 shifted for structures and 3×3 shifted for energies, which are extrapolated from a Gaussian smearing of 0.2 eV. Each energy had a search for lower electronic states. rev-vdW-DF2's also tested for a magnet, and the other methods have spin only where it found one. In a bond or a structure the slab's atoms are marked (s) and the layer's (l), and z is from the slab's highest atom under the layer alone. Atoms count as bonded within 1.22 times the sum of their covalent radii plus 0.1 Å, and hollows of different stacking aren't told apart. Wavenumbers are with the slab held still, so by the reduced mass the stretch of a bond to one of its atoms is too low, by up to about half where that atom is much the lighter. The layer is held still too, so the stretch of a heavy atom's bond to one of its light atoms can be several times too low. The layer's copies are spectators, and whatever the equation names is added to them. Every structure has that same count, which stay whole on the slab but are arranged anew, and its energy is taken against the layer alone, as its own search arranged it, which needn't be the lowest way. What is added can squeeze the spectators into the rest of a small cell, which can cost more than on a wide face at this coverage. Only a metal atom that is added, bare or in a complex, may bond to spectators, and not if one of its ligands is their like. Any other bond to one counts as another species, and so as another step. Whether such a layer would form, or last at a process's temperature, isn't tested here. Each reactant and product is at its lowest found, in a cell of its own with the whole layer.", "the_layer_alone_in_rev-vdW-DF2": {"copies_by_their_bonds": {"N to 1 Ru (×2)": 3, "N to 1 Ru; N to 2 Ru": 2}}, "search": "The learned potential PET-MAD began 18 scans and 40 guesses with the bonds half made, tried tops in 112 further arrangements of the spectators, and refined the lowest. DFT tried 2 of its lowest paths, and a lower one may exist. Moves between sites, of the spectators too, are taken to be faster than the step.", "known_errors": ["Against 15 barriers of small molecules on Ru, Rh, Ir and NiAl, derived from measurements (three are those of functionals that match molecular beams, one of them RPBE), the mean absolute error was 0.41 eV (46% of the mean size) in rev-vdW-DF2, 0.50 (55%) in r²SCAN+rVV10, 0.35 (39%) in optB88-vdW and 0.16 (18%) in RPBE. On average rev-vdW-DF2 put the 7 from the gas 0.56 eV (77%) too low, the 5 splittings on the surface 0.29 eV (31%) too low and the 3 recombinations 0.28 eV (22%) too high. In rev-vdW-DF2, 29 differences between them of over 0.2 eV (0.87 on average) were 58% off, and 86% had the right sign. So rev-vdW-DF2 missed our pass mark (0.2 eV and 25%, with differences under 50% off and 85% right in sign). RPBE met it. Trends between faces are barely tested. No measured case had a halogen, a precursor or a large ligand, or was on Mo or a silicide.", "That check is of clean faces. Among spectators only two values were checked, water's binding among O on Ru and CO's barrier to burning among O on Rh (with 0.44 of a layer, against the measured 0.5), and the mean absolute error was 0.18 eV (20% of the mean size) in rev-vdW-DF2, 0.33 (37%) in r²SCAN+rVV10, 0.18 (21%) in optB88-vdW and 0.27 (30%) in RPBE. These are too few for a pass.", "A lower arrangement may exist. A fragment that is no step's reactant has seldom had such a start.", "Of 161 random states and tops on covered faces, a search twice as long from another seed found one lower by over 0.1 eV for 29 (18%), by 1.12 eV at most, and only a higher one for 25. It found one for 1 of the 2 that had none.", "In 14 random cases with no spin in the narrower cells, VASP's r²SCAN+rVV10 gave the saddles' heights over their two ends within 0.008 eV of this program's on average (1.0% of their mean size), and 0.04 eV at worst."], "outcome": "The top is a saddle that was converged on DFT's forces, with a negative curvature along its mode. DFT relaxations from its two sides gave the structures before and after it. Those could stop at 0.05 eV/Å, so either may be a shelf and no true minimum.", "top_above_the_reactants_eV": {"covered": {"rev-vdW-DF2": 1.59, "r²SCAN+rVV10": 1.35, "optB88-vdW": 1.71, "RPBE": 3.45, "range": "2.10 eV, 104% of their mean size (0.36 eV without RPBE)"}, "clean": {"rev-vdW-DF2": 0.81, "r²SCAN+rVV10": 0.78, "optB88-vdW": 0.92, "RPBE": 1.16}}, "top_above_the_free_molecule_eV": {"covered": {"rev-vdW-DF2": 1.19, "r²SCAN+rVV10": 0.89, "optB88-vdW": 1.17, "RPBE": 3.67, "range": "2.78 eV, 161% of their mean size (0.30 eV without RPBE)", "signs": "agree"}, "clean": {"rev-vdW-DF2": -0.1, "r²SCAN+rVV10": -0.32, "optB88-vdW": -0.05, "RPBE": 1.14}}, "rise_of_the_top_from_the_clean_face_eV": {"rev-vdW-DF2": 1.3, "r²SCAN+rVV10": 1.21, "optB88-vdW": 1.22, "RPBE": 2.54, "range": "1.33 eV, 85% of their mean size (0.09 eV without RPBE)", "signs": "agree"}, "rates": {"about": "By transition-state theory, at kT/h over the highest in free energy of the top and the two sides, with no tunnelling, diffusion or count of equivalent paths. Where two fragments meet, a constant is per site, and is to be multiplied by both coverages. The adsorbate's atoms vibrate harmonically on a rigid slab, with imaginary modes and those under 50 cm⁻¹ raised to that, which understates the entropy of what is loosely bound. They leave out the layer's own vibrations and the entropy of its arrangements. The products apart have no energy here, so no rise to them is counted.", "°C": [200, 300, 400], "forward": {"rev-vdW-DF2_zero_point_change_to_the_top_eV": -0.16, "rev-vdW-DF2_prefactor_over_the_top_at_300_°C_per_s": "3.1e+10", "log10_rate_constant_per_s": {"rev-vdW-DF2": [-4.7, -2.0, -0.2], "r²SCAN+rVV10": [-2.2, 0.0, 1.6], "optB88-vdW": [-6.0, -3.1, -1.1], "RPBE": [-24.6, -18.5, -14.1], "range": [22.4, 18.5, 15.7], "range_without_RPBE": [3.8, 3.1, 2.7]}}, "from_the_gas": {"about": "Of an ideal gas that is trapped at every collision, and then either leaves or takes this step, on 15 sites a nm². It assumes a free way to where the path begins, which may be a ready hole in the layer, so the real chance may be orders of magnitude lower.", "collisions_per_site_and_s_at_10_Pa": [10000.0, 9500.0, 8700.0], "log10_chance_per_collision_if_the_way_in_is_free": {"rev-vdW-DF2": [-16.9, -14.8, -13.3], "r²SCAN+rVV10": [-13.7, -12.1, -11.0], "optB88-vdW": [-16.7, -14.6, -13.1], "RPBE": [-43.4, -36.6, -31.9], "range": [29.7, 24.5, 20.9], "range_without_RPBE": [3.2, 2.7, 2.3]}}}, "in_rev-vdW-DF2": {"apart": {"CH3CH(CH3)OH*": "it lies clear of the slab", "H*": "H to 3 Ru"}, "along_the_path": {"before": {"eV_against_the_top_on_the_structures_mesh": -1.26, "parting_C5–H6_Å": 1.11, "bonded": "it lies clear of the slab"}, "top": {"eV_against_the_top_on_the_structures_mesh": 0.0, "parting_C5–H6_Å": 1.5, "bonded": "C to 1 Ru; H to 1 Ru; O to 1 Ru"}, "after": {"eV_against_the_top_on_the_structures_mesh": -0.9, "parting_C5–H6_Å": 2.72, "bonded": "C to 1 Ru; H to 3 Ru; O to 1 Ru"}}, "at_the_top": {"bonds_to_the_slab_Å": {"C5–Ru(s)": [2.41], "H6–Ru(s)": [1.64], "O11–Ru(s)": [2.25]}, "own_bonds_Å": {"C1–C5": 1.52, "C5–C7": 1.52, "C5–O11": 1.48}, "bader_charge_e": -0.16, "bader_charges_e": {"C1": 0.03, "C5": 0.3, "C7": 0.02, "O11": -1.01}, "work_function_eV": {"the_layer_alone": 2.63, "with_it": 2.52}, "wavenumbers_cm-1": "814i 119 144 158 201 221 235 293 329 415 440 485 523 578 722 876 909 978 1061 1069 1106 1263 1334 1356 1382 1413 1424 1440 1984 2865 2908 2945 2994 3029 3060 3243", "to_the_nearest_spectators_Å": ["H2–H(l) 2.01", "H9–H(l) 2.25", "H12–C(l) 2.41"], "structure_Å": "C1 0.00 0.00 2.96; H2 -0.15 -1.01 3.36; H3 0.32 0.65 3.79; H4 0.83 -0.05 2.23; C5 -1.27 0.58 2.36; H6 -1.86 -0.59 1.63; C7 -2.38 0.64 3.40; H8 -2.62 -0.35 3.80; H9 -3.30 1.05 2.94; H10 -2.07 1.28 4.24; O11 -0.91 1.99 2.10; H12 -1.76 2.45 1.89; Ru(s) -1.79 -0.02 0.09; Ru(s) -0.47 2.28 -0.09; H(l) -1.82 -2.10 3.13; H(l) -4.76 -0.44 2.11; C(l) -3.05 4.30 2.74"}}, "notes": ["CH3CH(CH3)OH* is bound differently on the clean face (O to 1 Ru), so the two faces' values are of unlike states.", "Some of the clean face's values are from a cell of another width.", "In RPBE the reactant lies above the free molecule at this structure, so barriers and rates from that state mean little there."], "run_times": ["a search for a fragment's layers with the learned potential PET-MAD (220 atoms): 5,787 s on 16 vCPUs (AMD EPYC).", "anneals by molecular dynamics, and relaxations with a learned potential, and not DFT (175 atoms): 136 s on one shared H100.", "relaxations with a learned potential, and not DFT (175 atoms): 3 s on one shared H100.", "rev-vdW-DF2 relaxation of a slab in our DFT code, 4 runs (175 atoms): 212 to 501 s each on 16 vCPUs (AMD EPYC).", "rev-vdW-DF2 single point on a slab in our DFT code, with a search for lower electronic states, 3 runs (175 to 187 atoms): 58 to 1,095 s each on 16 vCPUs (AMD EPYC).", "a search for a fragment's poses with the learned potential PET-MAD (112 atoms): 652 s on 16 vCPUs (Intel Xeon).", "a search for a step's saddles with the learned potential PET-MAD, 2 runs (112 to 187 atoms): 1,329 to 4,959 s each on 16 vCPUs (Intel Xeon).", "a search for a fragment's poses among spectators with the learned potential PET-MAD (187 atoms): 1,149 s on 16 vCPUs (AMD EPYC).", "rev-vdW-DF2 search for a saddle and its ends in our DFT code, with the learned potential PET-MAD choosing the steps (187 atoms): 2,522 s on 16 vCPUs (Intel Xeon).", "r²SCAN+rVV10 single point on a slab in our DFT code, with a search for lower electronic states, 2 runs (175 to 187 atoms): 311 to 644 s each on 16 vCPUs (AMD EPYC, Intel Xeon).", "optB88-vdW single point on a slab in our DFT code, with a search for lower electronic states, 2 runs (175 to 187 atoms): 117 to 138 s each on 16 vCPUs (AMD EPYC, Intel Xeon).", "RPBE single point on a slab in our DFT code, with a search for lower electronic states, 2 runs (175 to 187 atoms): 86 to 107 s each on 16 vCPUs (AMD EPYC).", "rev-vdW-DF2 force constants of an adsorbate by finite differences in our DFT code, 2 runs (187 atoms): 1,422 to 2,047 s each on 16 vCPUs (AMD EPYC, Intel Xeon)."]}